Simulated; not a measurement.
{"formula": "NdB2C2", "space_group": "P4/mbm", "property": "orbital make-up of the electronic states", "method": {"name": "r²SCAN, with Löwdin's projections of the states", "program": "our DFT code", "known_error": "In our tests on 61 crystals, our DFT code and VASP agreed within 0.05 eV on a centre and 1 point on a share nine times in ten, but another choice of orbitals often changes a share by 10 to 60% of itself, and typically moves a centre by 0.1 eV, or by 0.3 for an early metal's d and 0.7 for a metal's p."}, "notes": ["Our DFT code projects the states on free atoms' orbitals, made orthogonal by Löwdin's method, and our own script averages over energy, so counts and shares are approximate.", "A shell's centre is the mean energy of the middle 80% of its filled states, over all its element's atoms, and its marks are the means around their 10% and 90% points. Its count includes its share of the bonds, so a formally empty shell has one too.", "Energies are from the Fermi level, and states are counted down to −17 eV. A shell may have gaps between its marks, so its centre is a mean and needn't be a level. Weight in a distant band can pull a mark far out, and the centre too.", "Densities of states are of both spins, and are converged to about 5%, except beside narrow peaks and in dips. Those at the Fermi level are averaged over about 0.1 eV, so beside a steep edge they take in its tail.", "The rest of the states lies in shells that aren't named, such as most elements' outer s, or in no orbital, as between the atoms. Most metals' empty p shells aren't projected on, so their neighbours' counts and shares take in part of that weight.", "The d shell of Nd is wide enough to take in part of the neighbours' states, so its weight in the filled states and at the Fermi level can be too high.", "The remaining notes are on the crystal's structure and ground state.", "Nd is calculated as trivalent, with its 4f electrons held in the core, so their moment and levels are left out. Its PAW file is pslibrary's, regenerated with an added f projector that was set by agreement with VASP."], "values": {"filled_shells": {"Nd 5d": {"electrons_per_atom": 1.8, "centre_eV": -4.12, "lower_mark_eV": null, "upper_mark_eV": -0.4}, "B 2p": {"electrons_per_atom": 2.2, "centre_eV": null, "lower_mark_eV": null, "upper_mark_eV": -2.3}, "C 2p": {"electrons_per_atom": 3.4, "centre_eV": -5.2, "lower_mark_eV": -9.8, "upper_mark_eV": -2.4}}, "states_at_the_fermi_level_per_eV_per_atom": 0.19, "mean_states_per_eV_per_atom_in_ranges_from_the_fermi_level": {"−1.5 to 0 eV": 0.11, "−0.3 to 0 eV": 0.17, "0 to 0.3 eV": 0.2, "0 to 1.5 eV": 0.17}, "shares_at_the_fermi_level_percent": {"Nd 5d": 58, "B 2p": 22, "C 2p": 14, "the rest": 6}, "states_at_the_fermi_level_per_eV_per_atom_of_its_element": {"Nd 5d": 0.54, "B 2p": 0.11, "C 2p": 0.065}}, "structure": {"cell": {"a": 5.379, "c": 3.835}, "sites": [["Nd", "2a", 0, 0, 0], ["B", "4h", 0.1378, 0.6378, 0.5], ["C", "4h", 0.3391, 0.8391, 0.5]], "relaxed_in": "r²SCAN", "starting_structure": "a measured one from the Crystallography Open Database"}, "ground_state": {"method": "r²SCAN", "program": "our DFT code", "energy_above_hull_meV_per_atom": 0, "magnetic_order_without_4f_moments": "none"}, "notes_on_the_results": {"notes": ["Part of B 2p lies far down, among the s bands, which pull its lower mark down to −13.8 eV, and can pull its centre too, which comes out at −6.78 eV, so neither is given as a value.", "Part of Nd 5d lies far down, among the s bands, which pull its lower mark down to −11.9 eV, so that isn't given as a value.", "Within 1.5 eV of the Fermi level the density of states, per eV and atom and averaged over about 0.1 eV, is highest (0.21) at +0.55 eV. It stays above half of that from −0.88 to +0.88 eV. Within 1.5 eV of the Fermi level it is lowest (0.059) at the lower end of that range."]}, "run_times": {"this_property": ["Our DFT code, r²SCAN single point with density of states (10 atoms, 441 k-points, 2,448-point k-mesh for the density of states): 7 s on 16 vCPUs (AMD EPYC)."]}}